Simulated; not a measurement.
{"property": "capture of carriers at a defect's level", "host": "zinc-blende InP", "formula": "InP", "space_group": "F-43m", "defect": "As on a site of In", "symbol": "As_In", "level": "(+1/0)", "series": ["Capture at the levels of As_In in zinc-blende InP", "Capture at the (+1/0) level of As_In in zinc-blende InP, alone and with a neighbouring defect", "Capture at the (+1/0) level of defects on a site of In in zinc-blende InP", "Capture at the (+1/0) level of As on a cation's site, in several hosts"], "method": "Every value is calculated by DFT, and not measured, in our plane-wave PAW DFT code. Each is under its method's name: the screened hybrid HSE06; DD-r²SCAN, which is r²SCAN with a share of 1/ε∞ = 0.103 of unscreened exact exchange; the middle-range hybrid HISS; or plain r²SCAN, whose gap is too narrow. The cell has 216 sites, on r²SCAN's lattice, with one mean-value k-point and smooth cutoffs centred on 300 eV (HSE06 and HISS) and 390 eV (DD-r²SCAN and r²SCAN). Each charge's start came from a search of many sites, shapes and spins in r²SCAN and HSE06, on an earlier build. HSE06 relaxed those starts. To find two states that a downhill path joins, one charge's structure is then given the other charge and relaxed. Each method relaxed both states at those spins, and followed each along the line through the minima, with closed shells kept unpolarised. Lower electronic states were searched for at both minima's structures, and not at the other points. The points take a looser SCF tolerance than the default, which moved a test's energy by under 0.2 meV. Where the carrier leaves its orbital on the defect, the difference of the two curves is extended as a straight line. Levels have Kumagai and Oba's correction (Phys. Rev. B 89, 195205), and count from that method's own band edges. The ions beyond the cell are added, as a second vibration that a point charge displaces, to the relaxation energies, Huang–Rhys factors, light, barriers and cross-sections. Cross-sections follow Alkauskas, Yan and Van de Walle (Phys. Rev. B 90, 075202), on each method's anharmonic curves. All take HSE06's electron–phonon coupling with the bands within 26 meV of the edge, uncorrected for the cell's charge, and a point charge's Sommerfeld factor at HSE06's harmonic mean mass. That analysis is by our own code. There is no spin–orbit coupling, dispersion term, vibrational entropy or narrowing of the gap by vibrations.", "lab_check": {"result": "This kind missed most of the marks that were set before it was compared with measurements. Only its levels passed. The figures are HSE06's, mostly for Si, Ge and GaN, and no gate oxide or silicon nitride was checked.", "levels": "Passed in HSE06 and DD-r²SCAN, and missed in the other two. 55 of 57 were found, and missed by 0.13 eV on average (10% of the gap), and by up to 0.67. DD-r²SCAN's missed by 0.13, HISS's by 0.18 and r²SCAN's by 0.28. Differences within a host missed by 0.14 eV, which is 90% of their mean size, though those over 0.2 eV had the right sign in 93% of pairs. The only three in oxides (Ga₂O₃ and ZnO) were all about 0.4 eV too shallow (34 to 71% of their depth). HSE06's gaps of GaN and AlN are 8% too narrow, and the other hybrids' 5 to 16% too wide. Oxides' gaps may be further off.", "relaxation_energies": "Missed. 20 were too large by 0.17 eV on average (53% of the measured mean), as an offset and not a factor, and the other hybrids' were larger still. In GaN about 0.07 eV of that comes from how the measured ones are defined. Changes within a host were good to 28%, and those over 0.1 eV had the right sign in 96% of pairs. Ten phonon energies were 37% too low, largely as they leave out the ions beyond the cell.", "light": "Missed. All 16 energies were too low, by 0.45 eV on average (17%; DD-r²SCAN's missed by 12% and HISS's by 11%) and by up to 1.3 in ZnO, though changes over 0.2 eV within a host all had the right sign. Ten widths in GaN were within 11% on average, but their order was unreliable.", "cross_sections": "Missed badly. 30 of 44 got a value. The 16 that release under three times their relaxation energy were off by a median factor of 10, and by up to 10⁵. The other 14 were off by a median factor of about 6,000, and by up to 10¹⁰ or more, nearly all too low, as were all 7 at attractive centres.", "barriers": "Missed. The cross-sections' own had a value for only 11, which missed by 0.02 eV on average, or as much as their size. Of the 16 classical barriers on the curves, 8 were under 0.1 eV, and the rest were 0.12 to 2.3 eV. So a high barrier or a small cross-section here doesn't show that the real capture is slow."}, "known_error": "A random sample, of 69 levels of 25 defects, was repeated in HSE06 in a cell about twice as large, at one k-point. In gaps over 2 eV the levels moved by 0.3% of the gap on average, the relaxation energies by 1.5% of their mean and the barriers by 5% of theirs. In narrower gaps those were 1.3%, 7% and 27%, the last mostly in a few cases. Cross-sections typically moved under twofold, but at worst by over 10⁵ (in Ge). By the later, fuller set of those repeats, about one in nine distances between the minima, and one in seven Huang–Rhys factors, moved by 10% or more. Searching 26 crossings in all coordinates changed their barriers by about 20% of their mean, and lowered 5 by over 0.1 eV. In a small cell, VASP's HSE06 repeated 172 sums of the two relaxation energies to 0.3% of their mean in the wider gaps, and to 0.5% in the narrower. In one more it ended in another electronic state, and was 55% higher. A barrier that rests on an extended curve is rough. Searching 61 defects again, with three times the random moves, found a lower state at 7 of their 183 stable charges (4%).", "definitions": "Q is the mass-weighted distance along the straight line from the higher charge's minimum (x = 0) to the lower's (x = 1). A charge's relaxation energy is its energy at the other's structure above its own minimum. Its phonon energy is from the cell's curvature along Q about that minimum, and its Huang–Rhys factor counts the phonons in its relaxation. A barrier on the curves is the least classical energy at which the two states meet, with the carrier at its band's edge. Tunnelling or a crossing off the line can make a real activation energy far lower, and a repulsive centre's field adds to it. Marcus's is (released − λ)²/4λ, for the mean relaxation energy λ, where the two are within twofold. A capture is inverted if it releases more than the final charge's relaxation energy. Light's energies are vertical ones, between the level and that band's edge. They're given where they lie in the gap and both charges keep the carrier on the defect, and don't show that it glows. A width is at half height, for a Gaussian. It takes one vibration along the line for all those in the cell, and so is narrower than they would give wherever soft and stiff ones both take part. A cross-section is for direct capture by many phonons alone, into one final structure, and is the coefficient over √(3kT/m), with the density-of-states mass. It leaves out capture through excited or hydrogen-like states, other vibrations, Auger capture and light, so a real one can be far larger. The carrier is taken to be in its band, though many oxides trap holes by themselves. A host's atom between the sites, with an empty site beside it, has sometimes just swung aside by about 1 Å, with its bonds whole. A small v is a vacancy.", "notes_with_values_in_HSE06_unless_they_name_another_method": ["Some of these results are doubtful; see the notes after them."], "band_gap_eV": {"HSE06": 1.35, "DD-r²SCAN": 1.48, "HISS": 1.73, "r²SCAN": 1.03}, "level_above_valence_band_eV": {"HSE06": 0.91, "DD-r²SCAN": 0.92, "HISS": 1.13, "r²SCAN": 0.64}, "distance_between_the_minima_u½Å": {"HSE06": 1.68, "DD-r²SCAN": 1.67, "HISS": 1.69, "r²SCAN": 1.63}, "longest_move_of_an_atom_Å": {"HSE06": 0.08, "DD-r²SCAN": 0.08, "HISS": 0.09, "r²SCAN": 0.08}, "part_of_each_relaxation_energy_from_ions_beyond_the_cell_eV": 0.03, "states": [{"charge": 1, "net_spin_μB": 1, "structure_in_HSE06": "One As lies on a 4-fold site of In, with 4 P at 2.46 to 2.48 Å.", "relaxation_energy_eV": {"HSE06": 0.18, "DD-r²SCAN": 0.18, "HISS": 0.2, "r²SCAN": 0.17}, "phonon_energy_meV": {"HSE06": 22, "DD-r²SCAN": 22, "HISS": 23, "r²SCAN": 21}, "Huang_Rhys_factor": {"HSE06": 7.9, "DD-r²SCAN": 7.8, "HISS": 8.2, "r²SCAN": 7.3}}, {"charge": 0, "net_spin_μB": 0, "structure_in_HSE06": "One As lies on a 4-fold site of In, with 4 P at 2.52 to 2.56 Å.", "relaxation_energy_eV": {"HSE06": 0.19, "DD-r²SCAN": 0.19, "HISS": 0.21, "r²SCAN": 0.17}, "phonon_energy_meV": {"HSE06": 22, "DD-r²SCAN": 22, "HISS": 23, "r²SCAN": 21}, "Huang_Rhys_factor": {"HSE06": 8.1, "DD-r²SCAN": 8.0, "HISS": 8.6, "r²SCAN": 7.5}}], "electron_capture": {"reaction": "As_In(+1) + e⁻ → As_In(0)", "centre": "attractive", "energy_released_eV": {"HSE06": 0.44, "DD-r²SCAN": 0.56, "HISS": 0.6, "r²SCAN": 0.39}, "barrier_rests_on_an_extended_curve_in": "DD-r²SCAN and HISS", "barrier_on_the_curves_eV": {"HSE06": 0.08, "DD-r²SCAN": 0.18, "HISS": 0.18, "r²SCAN": 0.07}, "Marcus's_barrier_eV": {"HSE06": 0.09, "DD-r²SCAN": 0.19, "HISS": 0.19, "r²SCAN": 0.07}, "emitted_light_eV": {"HSE06": 0.25, "DD-r²SCAN": 0.37, "HISS": 0.39, "r²SCAN": 0.22}, "its_width_at_0_K_eV": {"HSE06": 0.16, "DD-r²SCAN": 0.16, "HISS": 0.17, "r²SCAN": 0.15}, "absorbed_light_that_frees_the_carrier_eV": {"HSE06": 0.63, "DD-r²SCAN": 0.74, "HISS": 0.8, "r²SCAN": 0.56}, "direct_multiphonon_cross_section_at_300_K_cm²": {"HSE06": 2.8e-14, "DD-r²SCAN": 2.1e-15, "HISS": 1.9e-15, "r²SCAN": 4.3e-14}, "its_range_among_the_hybrids_in_decades": 1.2, "in_HSE06": {"coupling_eV_per_u½Å": 0.058, "coupling_taken_at": "As_In(0)", "Sommerfeld_factor_at_300_K": 3.8, "coefficient_at_300_K_cm³_per_s": 1.2e-06, "cross_section_cm²": {"150 K": 1.7e-14, "450 K": 3.7e-14}, "its_activation_energy_near_300_K_eV": 0.02}}, "hole_capture": {"reaction": "As_In(0) + h⁺ → As_In(+1)", "centre": "neutral", "energy_released_eV": {"HSE06": 0.91, "DD-r²SCAN": 0.92, "HISS": 1.13, "r²SCAN": 0.64}, "barrier_on_the_curves_eV": {"HSE06": 0.91, "DD-r²SCAN": 0.98, "HISS": 1.54, "r²SCAN": 0.4}, "Marcus's_barrier_eV": {"HSE06": 0.68, "DD-r²SCAN": 0.72, "HISS": 1.04, "r²SCAN": 0.33}, "emitted_light_eV": {"HSE06": 0.72, "DD-r²SCAN": 0.74, "HISS": 0.93, "r²SCAN": 0.47}, "its_width_at_0_K_eV": {"HSE06": 0.16, "DD-r²SCAN": 0.16, "HISS": 0.16, "r²SCAN": 0.15}, "absorbed_light_that_frees_the_carrier_eV": {"HSE06": 1.1, "DD-r²SCAN": 1.11, "HISS": 1.34, "r²SCAN": 0.81}, "doubts_on_the_cross_section": "In HSE06 the capture releases over three times its relaxation energy, where one vibration gives far too little, and other routes usually take over. The coupling along the line is very weak, as it is where symmetry forbids it, so other vibrations, or a band just past the edge, may carry the capture.", "direct_multiphonon_cross_section_at_300_K_cm²": {"HSE06": "under 1e-24", "DD-r²SCAN": "under 1e-24", "HISS": "under 1e-24", "r²SCAN": 1.6e-21}, "in_HSE06": {"coupling_eV_per_u½Å": 0.0006, "coupling_taken_at": "As_In(+1)", "Sommerfeld_factor_at_300_K": 1.0}}, "agreement_between_methods": {"the_level_lies": {"in the gap's upper half": "HSE06, DD-r²SCAN, HISS and r²SCAN"}, "the_lower_barrier_on_the_curves_is": {"the electron's": "HSE06, DD-r²SCAN, HISS and r²SCAN"}, "the_electron's_capture_is": {"inverted": "HSE06, DD-r²SCAN, HISS and r²SCAN"}, "the_hole's_capture_is": {"inverted": "HSE06, DD-r²SCAN, HISS and r²SCAN"}, "range_of_λ_among_the_hybrids_as_percent_of_its_mean": 10}, "atoms_in_HSE06": {"orbital_that_takes_the_carrier": "By Löwdin's projections at x = 0.5 and one k-point, which can make like atoms differ, it has 15% on As1 (mostly s), 14% on P4 (mostly p), 14% on P3 (mostly p), 14% on P2 (mostly p) and 12% on P1 (mostly p), and 6% on the half of the atoms that is furthest from the defect.", "bonds_and_near_distances_that_change_most_Å_from_+1_to_0": ["P4–As1 2.475 → 2.556", "P3–As1 2.475 → 2.555", "P2–As1 2.475 → 2.554", "P1–As1 2.458 → 2.519", "P4–In2 2.601 → 2.555", "In1–P3 2.600 → 2.556"], "columns": "atom | place at x = 0, in Å from the defect's middle | move to x = 1, in Å | moments at x = 0 and 1, in μB | Bader charges likewise", "nearest_atoms": ["As1 | 0.00 0.00 0.00 | 0.01 -0.01 0.01 | 0.08 0.00 | 0.39 0.47", "P1 | -1.42 1.42 -1.42 | -0.03 0.03 -0.03 | 0.13 0.00 | -0.78 -0.85", "P2 | 1.42 -1.42 -1.44 | 0.04 -0.04 -0.06 | 0.15 0.00 | -0.78 -0.86", "P3 | 1.42 1.44 1.42 | 0.04 0.06 0.04 | 0.15 0.00 | -0.78 -0.86", "P4 | -1.44 -1.42 1.42 | -0.06 -0.04 0.04 | 0.15 0.00 | -0.78 -0.86", "In1 | 2.95 2.96 -0.03 | 0.01 0.01 0.03 | 0.01 0.00 | 0.98 0.98", "In2 | -2.96 -2.95 -0.03 | -0.01 -0.01 0.03 | 0.01 0.00 | 0.98 0.98"]}, "curves_in_HSE06": {"columns": "x | Q in u½Å | the cell's energy in eV above its own minimum, of As_In(+1) | of As_In(0). Brackets mark a point that the curve leaves out, as one charge's electrons are changing their state there or before it, and a dash one that wasn't obtained.", "points": ["-4.06 | -6.83 | 2.598 | –", "-2.92 | -4.91 | 1.383 | (2.205)", "-1.92 | -3.23 | 0.604 | (1.321)", "-0.94 | -1.58 | 0.143 | 0.607", "0.00 | 0.00 | 0.000 | 0.164", "0.25 | 0.42 | 0.010 | 0.093", "0.50 | 0.84 | 0.039 | 0.041", "0.75 | 1.26 | 0.088 | 0.010", "1.00 | 1.68 | 0.157 | 0.000", "1.92 | 3.24 | 0.570 | 0.140", "2.91 | 4.89 | 1.286 | 0.599", "3.92 | 6.60 | 2.307 | 1.397", "5.00 | 8.41 | (3.637) | 2.596"]}, "host_crystal": {"primitive_cell_Å": ["2.9534 -2.9534 0.0000", "-2.9534 0.0000 -2.9533", "2.9534 2.9534 0.0000"], "supercell_matrix": [[-3, -6, -3], [-3, 0, 3], [-3, 0, -3]], "nearest_image_Å": 17.7, "means_over_directions_in_r²SCAN": {"optical_permittivity": 9.74, "static_permittivity": 12.7, "mean_longitudinal_optical_phonon_meV": 42}, "masses_of_one_band_and_valley_in_HSE06": {"electron": {"density_of_states": 0.081, "harmonic_mean": 0.081}, "hole": {"density_of_states": 0.68, "harmonic_mean": 0.17}}}, "notes_on_the_results": {"notes_with_values_in_HSE06_unless_they_name_another_method": ["In this host bonds that should be equal can come out slightly unequal. "]}, "run_times": ["HSE06 relaxation and search for lower electronic states in our DFT code, 3 runs (216 atoms): 29 to 36 s each on one H100.", "HSE06 in our DFT code: both charges' relaxations, the points of both curves, and the searches for lower electronic states (216 atoms): 290 s on one H100.", "HSE06 relaxation of the perfect supercell, and band edges in the primitive cell, in our DFT code (216 atoms): 16 s on one H200.", "HSE06 electron–phonon couplings with the band edges in our DFT code (216 atoms): 216 s on one H100.", "DD-r²SCAN in our DFT code: both charges' relaxations, the points of both curves, and the searches for lower electronic states (216 atoms): 460 s on one H100.", "DD-r²SCAN relaxation of the perfect supercell, and band edges in the primitive cell, in our DFT code (216 atoms): 18 s on one H100.", "HISS in our DFT code: both charges' relaxations, the points of both curves, and the searches for lower electronic states (216 atoms): 339 s on one H100.", "HISS relaxation of the perfect supercell, and band edges in the primitive cell, in our DFT code (216 atoms): 27 s on one H200.", "r²SCAN in our DFT code: both charges' relaxations, the points of both curves, and the searches for lower electronic states (216 atoms): 2,059 s on 32 vCPUs (Intel Xeon).", "r²SCAN relaxation of the perfect supercell, and band edges in the primitive cell, in our DFT code (216 atoms): 38 s on 32 vCPUs (AMD EPYC)."]}